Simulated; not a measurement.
{"formula": "Hf2Ir5Si3", "space_group": "Cmc2_1", "property": "orbital make-up of the electronic states", "method": {"name": "r²SCAN, with Löwdin's projections of the states", "program": "our DFT code", "known_error": "In our tests on 61 crystals, our DFT code and VASP agreed within 0.05 eV on a centre and 1 point on a share nine times in ten, but another choice of orbitals often changes a share by 10 to 60% of itself, and typically moves a centre by 0.1 eV, or by 0.3 for an early metal's d and 0.7 for a metal's p."}, "notes": ["Our DFT code projects the states on free atoms' orbitals, made orthogonal by Löwdin's method, and our own script averages over energy, so counts and shares are approximate.", "A shell's centre is the mean energy of the middle 80% of its filled states, over all its element's atoms, and its marks are the means around their 10% and 90% points. Its count includes its share of the bonds, so a formally empty shell has one too.", "Energies are from the Fermi level, and states are counted down to −12 eV, or −17 for Hf 5d and Si 3p. A shell may have gaps between its marks, so its centre is a mean and needn't be a level. Weight in a distant band can pull a mark far out, and the centre too.", "Densities of states are of both spins, and are converged to about 5%, except beside narrow peaks and in dips. Those at the Fermi level are averaged over about 0.1 eV, so beside a steep edge they take in its tail.", "The rest of the states lies in shells that aren't named, such as most elements' outer s, or in no orbital, as between the atoms. Most metals' empty p shells aren't projected on, so their neighbours' counts and shares take in part of that weight.", "These states are calculated without spin–orbit coupling, which would split Hf 5d and Ir 5d."], "values": {"filled_shells": {"Hf 5d": {"electrons_per_atom": 3.1, "centre_eV": -3.64, "lower_mark_eV": -8.1, "upper_mark_eV": -0.9}, "Ir 5d": {"electrons_per_atom": 8.0, "centre_eV": -3.9, "lower_mark_eV": -6.5, "upper_mark_eV": -1.6}, "Si 3p": {"electrons_per_atom": 2.8, "centre_eV": -5.31, "lower_mark_eV": -7.7, "upper_mark_eV": -1.8}}, "states_at_the_fermi_level_per_eV_per_atom": 0.31, "mean_states_per_eV_per_atom_in_ranges_from_the_fermi_level": {"−1.5 to 0 eV": 0.37, "−0.3 to 0 eV": 0.31, "0 to 0.3 eV": 0.42, "0 to 1.5 eV": 0.54}, "shares_at_the_fermi_level_percent": {"Ir 5d": 60, "Hf 5d": 21, "Si 3p": 10, "the rest": 9}, "states_at_the_fermi_level_per_eV_per_atom_of_its_element": {"Hf 5d": 0.33, "Ir 5d": 0.38, "Si 3p": 0.1}}, "structure": {"cell": {"a": 3.905, "b": 23.42, "c": 6.542}, "sites": [["Hf", "4a", 0, 0.0229, 0], ["Hf", "4a", 0, 0.3245, 0.0289], ["Ir", "4a", 0, 0.0967, 0.3611], ["Ir", "4a", 0, 0.207, 0.255], ["Ir", "4a", 0, 0.2068, 0.8369], ["Ir", "4a", 0, 0.3738, 0.545], ["Ir", "4a", 0, 0.4448, 0.1652], ["Si", "4a", 0, 0.1119, 0.7491], ["Si", "4a", 0, 0.2671, 0.5446], ["Si", "4a", 0, 0.4575, 0.794]], "relaxed_in": "r²SCAN", "starting_structure": "a calculated one from the Alexandria database"}, "ground_state": {"method": "r²SCAN", "program": "our DFT code", "energy_above_hull_meV_per_atom": 72, "magnetic_order": "none"}, "notes_on_the_results": {"notes": ["Within 1.5 eV of the Fermi level the density of states, per eV and atom and averaged over about 0.1 eV, is highest (0.69) at +0.55 eV. Within 1.5 eV of the Fermi level it is lowest (0.17) at −0.65 eV."]}, "run_times": {"this_property": ["Our DFT code, r²SCAN single point with density of states (20 atoms, 486 k-points, 2,890-point k-mesh for the density of states): 5.8 min on 16 vCPUs (AMD EPYC)."]}}